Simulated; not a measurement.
{"formula": "Sr2Pd", "space_group": "C2/m", "property": "Bader charges", "method": {"name": "r²SCAN+rVV10, with Bader's analysis of the density", "program": "our DFT code", "known_error": "In our tests on over 100 crystals, our DFT code's and VASP's mean charges of an element differed by 0.01 e in the median, and by about 0.3 e at most, in perchlorates, where our DFT code's match a calculation with all the electrons."}, "notes": ["Sites are numbered by element in the order of the structure's list, and are given only where an element's atoms differ by 0.05 e or more.", "A Bader charge is not an oxidation state: in a salt it's usually smaller, and in an alloy it also counts how the atoms share the space.", "Our own script averages the atoms' charges, and gives any maximum of the density on a bond between two like atoms of a non-metal or metalloid to those atoms.", "Electrons between the atoms, as in an electride, count as an atom's unless the density has a maximum there."], "caution": "The crystal's structure or ground state is in some doubt; see the notes after the results.", "values": {"mean_charges_e": {"Sr": 0.94, "Pd": -1.88}, "charges_of_unlike_sites_e": {"Sr1": 1.06, "Sr2": 0.81}, "mean_basin_volumes_Å3": {"Sr": 31.8, "Pd": 43.4}}, "structure": {"cell": {"a": 14.139, "b": 4.155, "c": 9.288, "beta": 128.42}, "sites": [["Sr", "4i", 0.074, 0, 0.3853], ["Sr", "4i", 0.3179, 0, 0.9099], ["Pd", "4i", 0.389, 0, 0.3179]], "relaxed_in": "r²SCAN+rVV10", "starting_structure": "a calculated one from the Alexandria database"}, "ground_state": {"method": "r²SCAN+rVV10", "program": "our DFT code", "energy_above_hull_meV_per_atom": 14, "magnetic_order": "none"}, "notes_on_the_results": {"notes": ["The remaining notes are on the crystal's structure and ground state.", "Only estimates put some other structures of this formula higher, so one may still be lower. They rest partly on a stored DFT result in our DFT code's r²SCAN, shifted by a fit to the scale of our DFT code's r²SCAN+rVV10, and partly on structures that a learned potential relaxed, and DFT didn't."]}, "run_times": {"this_property": ["Our DFT code, r²SCAN+rVV10 single point with Bader charges (6 atoms, 432 k-points): 13 s on 16 vCPUs (AMD EPYC)."]}}